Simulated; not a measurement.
{"formula": "BAs", "space_group": "F-43m", "property": "the electronic and static permittivities, Born charges and optical vibrations at Γ", "method": {"name": "a repeat of the dielectric response, starting from the crystal as relaxed in r²SCAN", "program": "VASP 6.6.1", "run_in": "r²SCAN", "the_first_calculation_was_run_in": "r²SCAN", "as_run": ["VASP calculated the response to a field from finite fields, and the vibrations at Γ from displacements in r²SCAN, for the crystal as our DFT code relaxed it."], "by_quantity": ["birefringence: r²SCAN, of the electrons alone, at long wavelengths; in size", "refractive index: r²SCAN, of the electrons alone, at long wavelengths"], "the_first_calculation_in_general": "Perturbation theory gives the electronic permittivity and, except in most magnets, the Born charges. Where it can't take the ground state's functional, another stands in. Harmonic vibrations give the ions' part. Against measurements, r²SCAN's electronic permittivity was typically 5% off (HSE06's 2%), at worst 31% high or 66% low, and the top frequency 3%. Across 120 crystals, r²SCAN's static permittivity was typically 4% off below 20, and 21% above. Our DFT code gives the electrons' response and force constants. A repeat uses VASP. Our own scripts take slopes where runs give only forces or Berry phases, impose symmetry and sum rules, find the modes, and apply Gonze and Lee's formulas.", "caveats": ["VASP's response to a field is on a fixed k-mesh, and unlike our DFT code's has no test of its own error."]}, "notes": ["VASP calculated the response to a field from finite fields, and the vibrations at Γ from displacements in r²SCAN, for the crystal as our DFT code relaxed it.", "VASP's response to a field is on a fixed k-mesh, and unlike our DFT code's has no test of its own error. We set its finite fields up to 2.5 times as strong as those from which VASP warns of tunnelling."], "values": {"electronic_permittivity": 9.3, "static_permittivity": 9.4, "refractive_index": 3.05, "birefringence": 0, "lowest_optical_vibration_at_Γ_in_cm⁻¹": 697, "highest_vibration_at_Γ_without_the_longitudinal_shift_in_cm⁻¹": 697, "highest_vibration_at_Γ_with_the_longitudinal_shift_in_cm⁻¹": 699}, "structure": {"cell": {"a": 4.784}, "sites": [["B", "4a", 0, 0, 0], ["As", "4c", 0.25, 0.25, 0.25]], "relaxed_in": "r²SCAN", "starting_structure": "a measured one from the Crystallography Open Database"}, "notes_on_the_results": {"notes": ["Electronic permittivity ε∞, with the ions held: 9.30. Well below the gap and above the vibrations, the mean gives a refractive index of 3.050.", "Born charges in e, as means over directions: B −0.38, As +0.38.", "Static permittivity, with the ions free and the cell held: 9.36. The ions' part comes from the vibration at 697 cm⁻¹, whose kinetic energy is 87% B and 13% As.", "Optical vibrations at Γ, without the longitudinal shift, in cm⁻¹: 697* (×3). Those marked * are infrared-active. With the field that a long polar wave brings, the highest frequency in any direction is 699 cm⁻¹."]}, "run_times": {"this_calculation": ["VASP, r²SCAN finite-field permittivity and Born charges with their ground state (2 atoms, 9×9×9 k-mesh): 7.7 min on 16 vCPUs (AMD EPYC).", "VASP, r²SCAN forces in one displaced cell for Γ phonons, 2 runs (2 atoms, 7×7×7 k-mesh): 13 to 14 s each on 16 vCPUs (AMD EPYC).", "Together these used 2.2 vCPU-hours."]}}